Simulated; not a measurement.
{"formula": "FeNbO4", "space_group": "P2/c", "property": "surface energy and band edges", "of": {"face": "(0 0 1)", "termination": "2 O, with FeNb at 0.85 Å beneath it as cut"}, "method": {"name": "r²SCAN+U (U = 2.5 eV on Fe) on a slab, with HSE06 for the band edges that are marked so", "program": "dft", "known_error": "Magnets with a gap are untested, and on ten faces of other crystals ionisation energies were on average 0.8 eV too low in r²SCAN and 0.4 eV off in HSE06, and up to 1.7 and 1.1 too low. No slab in those tests had a U."}, "notes": ["The slab was started in the crystal's magnetic order, and no other was tried at the face.", "The band edges are the crystal's own, and leave out the face's states in the gap.", "The moments are sizes, for each element's outermost atoms, however deep those lie. Each is within a sphere whose radius is about 0.4 of its atom's shortest bond, so a change in that bond at the face changes the value by that alone.", "The cut breaks 7.6 Fe–O (2.02 Å) and 7.6 Nb–O (1.97 Å) bonds per nm², for the two new faces together.", "With a U, the d or f electrons at a face may have several states, and no other was sought.", "The slab is bare and stoichiometric. A learned potential (PET-OMat) chose its cut and starting positions, from which r²SCAN+U relaxed it, with its middle held. A reconstruction may have been missed.", "The remaining notes are on the crystal's structure and ground state.", "In our tests on oxides, the gap in r²SCAN with a U missed measured ones by 0.5 eV on average, and was about as often too wide as too narrow.", "r²SCAN+U can choose the wrong magnetic order, or give one to a crystal that really has none."], "values": {"surface_energy_J_per_m2": 1.39, "ionisation_energy_eV": 7.26, "electron_affinity_eV": 4.67, "ionisation_energy_hse06_eV": 7.95, "electron_affinity_hse06_eV": 4.39, "gap_at_face_eV": 2.35, "filled_surface_states_above_valence_top_eV": 0.24, "tensile_surface_stress_averaged_over_directions_N_per_m": 1.1, "outer_atoms_move_out_from_slab_middle_A": {"O": -0.06}, "moment_within_spheres_of_topmost_atoms_μB": {"Fe": 3.89}, "their_moment_within_spheres_in_the_crystal_μB": {"Fe": 3.99}}, "structure": {"cell": {"a": 4.667, "b": 5.631, "c": 4.994, "beta": 90.55}, "sites": [["Fe", "2e", 0, 0.1695, 0.25], ["Nb", "2f", 0.5, 0.684, 0.25], ["O", "4g", 0.2315, 0.1153, 0.917], ["O", "4g", 0.275, 0.3873, 0.4237]], "relaxed_in": "r²SCAN+U (U = 2.5 eV on Fe)", "starting_structure": "a measured one from the Crystallography Open Database", "slab": {"atoms": 120, "thickness_A": 25.0, "surface_cell": {"a": 5.63, "b": 9.33, "gamma": 90.0}}}, "ground_state": {"method": "r²SCAN+U", "program": "dft", "energy_above_hull_meV_per_atom": 0, "magnetic_order": "antiferromagnetic"}, "run_times": {"this_property": ["The learned potential PET-OMat, first guess at the structure, which DFT may not use (24 atoms): 11 s on 4 vCPUs (Intel Xeon).", "The learned potential PET-OMat, screening and relaxations of candidate slabs, 4 runs: from 60 s (at most 96 atoms, 1 face) to 4.7 min (at most 200 atoms, 3 faces) on 16 vCPUs, summing to 10 min.", "r²SCAN+U relaxation in a fixed cell, 6 runs (spin-polarised, cell with vacuum): from 33 s (48 atoms, 8 k-points, 5 steps) to 4.9 min (120 atoms, 6 k-points, 8 steps) on 16 vCPUs (Intel Xeon), summing to 12 min.", "r²SCAN+U single point, 12 runs (spin-polarised): from 13 s (24 atoms, 60 k-points) to 3.4 min (120 atoms, 9 k-points, cell with vacuum) on 16 vCPUs (Intel Xeon), summing to 12 min.", "r²SCAN+U single point with band energies, 3 runs (spin-polarised, cell with vacuum): from 2.7 min (72 atoms, 15 k-points, bands at 22 k-points) to 6.8 min (120 atoms, 9 k-points, bands at 17 k-points) on 16 vCPUs (Intel Xeon), summing to 14 min.", "r²SCAN+U single point with band energies (24 atoms, 36 k-points, bands at 1 k-point, spin-polarised): 28 s on 4 vCPUs (Intel Xeon).", "HSE06 single point with band energies (24 atoms, 36 k-points, bands at 6 k-points, spin-polarised): 68 s on 16 vCPUs (Intel Xeon).", "HSE06 single point, 3 runs (spin-polarised, cell with vacuum): from 2.8 min (48 atoms, 6 k-points) to 4.8 min (72 atoms, 6 k-points) on 16 vCPUs (Intel Xeon), summing to 12 min.", "Together these used 17 vCPU-hours.", "These runs were for 3 cuts of its faces together."]}}